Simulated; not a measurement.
{"formula": "La3CdAlS7", "space_group": "P6_3", "property": "band gap", "method": {"name": "HSE06, without phonons or spin–orbit coupling, but for the values that name the coupling", "program": "dft", "known_error": "In our tests on 150 semiconductors to which it gave 1 to 4 eV, HSE06 missed the measured gap by 0.3 eV on average, and was up to about 1 eV too narrow in ionic ones."}, "notes": ["HSE06's band edges were sought on its k-mesh, at points where the ground state's bands lie at or near their edges, and where its own levels pointed to a narrower gap. So a place that symmetry doesn't fix is usually taken from those bands, and is only rough.", "Coordinates of k are in the reciprocal axes of the conventional cell."], "structure": {"cell": {"a": 10.26, "c": 6.2}, "sites": [["La", "6c", 0.1405, 0.3775, 0], ["Cd", "2a", 0, 0, 0.2839], ["Al", "2b", "1/3", "2/3", 0.4206], ["S", "2b", "1/3", "2/3", 0.7811], ["S", "6c", 0.095, 0.2481, 0.5484], ["S", "6c", 0.1037, 0.5825, 0.273]], "relaxed_in": "r²SCAN", "starting_structure": "a calculated one from the Materials Project"}, "values": {"band_gap_eV": 3.34, "gap_type": "indirect", "valence_top_at": "M", "conduction_bottom_at": "K", "least_direct_gap_eV": 3.43, "least_direct_gap_at": "near k = (0.4, 0.18, 0)", "band_gap_with_spin_orbit_eV": 3.33}, "ground_state": {"method": "r²SCAN", "program": "dft", "energy_above_hull_meV_per_atom": 10, "band_gap_eV": 2.76, "magnetic_order": "none"}, "notes_on_the_results": {"notes": ["At their nearest, the two edges' k-points lie 0.20 Å⁻¹ apart.", "The gap with spin–orbit coupling is HSE06's, less the 0.01 eV that the coupling takes from the gap in r²SCAN on this structure."]}, "run_times": {"this_property": ["HSE06 single point with band energies (24 atoms, 36 k-points, bands at 5 k-points): 83 s on 32 vCPUs (Intel Xeon).", "r²SCAN+SOC single point with band energies (24 atoms, 36 k-points, with a search for the band edges over many further k-points): 2.6 min on 16 vCPUs (AMD EPYC).", "Together these used 85 vCPU-minutes.", "Of these, the runs added for a study of the band edges with spin–orbit coupling (methods run: r²SCAN+SOC) used 41 vCPU-minutes.", "A calculation may also rest on runs that weren't added for it."]}}